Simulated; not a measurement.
{"formula": "CsGdTe4", "space_group": "P4/nbm", "property": "magnetic ground state among collinear orders", "method": {"name": "r²SCAN+rVV10", "program": "dft", "known_error": "On compounds whose moments are Gd's in our tests, it told rightly whether a magnet has a net moment or is an antiferromagnet in 74 of 88, and gave a net moment to 14 of the 68 antiferromagnets. Its competing phases and elements may have used one too. Put on one zero, their energies agreed within 0.13 meV per atom in nine of ten, but about one magnetic run in fifty ended in another state."}, "notes": ["The moments are spins alone, and a site's is that within a sphere whose radius is about 0.4 of its atom's shortest bond.", "The values with spin–orbit coupling rest on a further run, with no atom moved and the spins started along c. All the others leave it out."], "caution": "Some of these results are doubtful; see the notes after them.", "values": {"magnetic_order": "antiferromagnetic", "kind_of_order_is_decided_in_this_method": true, "net_moment_μB_per_formula_unit": 0.0, "site_moments_μB": {"Gd": [7.07, -7.07]}, "with_spin_orbit": {"sizes_of_spin_moments_μB": {"Gd": 7.04}}, "without_it_on_the_same_k_points": {"sizes_of_spin_moments_μB": {"Gd": 7.07}}, "list_of_orders": [{"order": "the ground state's order (spins opposed in half of the Gd–Gd pairs at 4.86 Å, all at 6.88 Å and none at 9.42 Å)", "energy_meV_per_magnetic_atom": -3.0}, {"order": "spins opposed in half of the Gd–Gd pairs at 4.86 Å, all at 6.88 Å and all at 9.42 Å", "energy_meV_per_magnetic_atom": -3.0}, {"order": "spins opposed in all of the Gd–Gd pairs at 4.86 Å, none at 6.88 Å and all at 9.42 Å", "energy_meV_per_magnetic_atom": -2.2}, {"order": "spins opposed in all of the Gd–Gd pairs at 4.86 Å, none at 6.88 Å and none at 9.42 Å", "energy_meV_per_magnetic_atom": -2.2}, {"order": "parallel spins", "energy_meV_per_magnetic_atom": 0}]}, "structure": {"origin_choice": 2, "cell": {"a": 6.879, "c": 9.424}, "sites": [["Cs", "2a", 0.25, 0.25, 0], ["Gd", "2b", 0.25, 0.25, 0.5], ["Te", "8m", 0.1061, 0.8939, 0.3048]], "relaxed_in": "r²SCAN+rVV10", "starting_structure": "a measured one from the Crystallography Open Database"}, "ground_state": {"method": "r²SCAN+rVV10", "program": "dft", "energy_above_hull_meV_per_atom": 0}, "notes_on_the_results": {"notes": ["By their coarse meshes of k-points, the list's energies can be several meV off.", "Spins are opposed in half of the Gd–Gd pairs at 4.86 Å and in all at 6.88 Å. The spins form alternating (110) layers, 4.9 Å apart.", "This is the lowest state found from eight collinear starts. The list's distances and energies, per Gd, are from rougher runs with fewer k-points, on the structure relaxed from parallel spins. With the full k-points, and relaxed only where that promised a gain, this state lies 2.9 meV per Gd below parallel spins. Relaxing this order promised next to no gain, so its structure is the one to which the parallel start relaxed. The list leaves out further states, from −1.9 up.", "In r²SCAN+rVV10, a gap as narrow as this crystal's is often half the real one, or less."]}}